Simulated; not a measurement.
{"formula": "Sc2Al", "space_group": "P6_3/mmc", "property": "relaxed structure and ground state", "method": {"name": "vdW-DF-cx", "program": "VASP 6.6.1", "in_general": "The crystal is relaxed with density functional theory in VASP, a plane-wave PAW code, using vdW-DF-cx, a nonlocal van der Waals functional, with spin. DFT starts from a learned potential's guess (PET-MAD or PET-OMat) where that lies near the starting structure, and from the starting structure too where the guess goes far. A few collinear magnetic orders are tried wherever a moment survives, and the relaxation keeps the starting symmetry unless such an order lowers it. All this is at 0 K, for perfectly ordered crystals, without zero-point energy, spin–orbit coupling or a Hubbard U. VASP gives the energies, forces and stresses, and our own optimiser moves the atoms and the cell, with the stress corrected for the finite cutoff."}, "values": {"volume_Å3_per_atom": 20.8, "density_g_per_cm3": 3.11, "formation_energy_eV_per_atom": -0.365, "band_gap_eV": 0.0, "magnetic_order": "none"}, "structure": {"cell": {"a": 4.861, "c": 6.098}, "sites": [["Sc", "2a", 0, 0, 0], ["Sc", "2c", "1/3", "2/3", 0.25], ["Al", "2d", "1/3", "2/3", 0.75]], "relaxed_in": "vdW-DF-cx", "starting_structure": "a calculated one from the Materials Project", "before_relaxation": {"space_group": "P6_3/mmc", "cell": {"a": 4.893, "c": 6.161}, "sites": [["Sc", "2a", 0, 0, 0], ["Sc", "2c", "1/3", "2/3", 0.25], ["Al", "2d", "1/3", "2/3", 0.75]]}}, "notes_on_the_results": {"notes": ["Relaxed Sc₂Al: space group P6_3/mmc, 6 atoms in the primitive cell, 20.80 Å³ per atom, 3.11 g/cm³", "Neighbours: Sc1 has 8 Sc (2 at 3.05 and 6 at 3.19 Å) and 6 Al at 3.19 Å. Sc2 has 5 Al (3 at 2.81 and 2 at 3.05 Å) and 6 Sc at 3.19 Å. Al has 11 Sc (3 at 2.81, 2 at 3.05 and 6 at 3.19 Å).", "Formation energy: −0.365 eV per atom, from hcp Sc (space group P6_3/mmc) and fcc Al (space group Fm-3m).", "Magnetism: no moments. No lower state came from starting with parallel or opposed spins.", "Band gap (vdW-DF-cx): none, so it is a metal. The density of states at the Fermi level, averaged over about 0.1 eV, is 1.39 per eV per atom."]}, "run_times": {"this_calculation": ["VASP, vdW-DF-cx single point, 10 runs: from 35 s (6 atoms, 48 k-points, spin-polarised, light settings) to 5.2 min (12 atoms, 144 k-points, spin-polarised, light settings) on 16 vCPUs, summing to 23 min.", "The learned potential PET-OMat, finite-difference Hessian to precondition DFT's relaxation (6 atoms): 8 s on 4 vCPUs (AMD EPYC).", "VASP, vdW-DF-cx relaxation (6 atoms, 180 k-points, 4 steps): 14 min on 16 vCPUs (AMD EPYC).", "VASP, vdW-DF-cx single point with band energies (6 atoms, 448 k-points, bands at 104 k-points): 1.9 min on 16 vCPUs (AMD EPYC).", "Together these used 10 vCPU-hours."]}}